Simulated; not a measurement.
{"formula": "Ba5SrO6", "space_group": "C2/m", "property": "point defect", "of": {"defect": "F on O's site", "site": ["O", "8j", 0.2415, 0.3398, 0.7439]}, "method": {"name": "HSE06 supercell at one k-point, with the atoms held where r²SCAN left them after a search in PBEsol, and corrected for its size", "program": "VASP 6.6.1, with our DFT code for the band gap and the permittivities, and pydefect 0.10.1 for the correction", "known_error": "Twenty donors' levels were 0.13 eV from measured ones on average, but the eight deeper than 0.1 eV were 0.3 off and the worst 1.2."}, "notes": ["Charges from +1 to −1 were calculated, in a supercell of 48 atoms whose images lie 10.3 Å apart. There, at one mean-value k-point, away from Γ, VASP relaxed eleven defect structures with PBEsol, and then, with r²SCAN, the best at each charge that the defect held. A relaxation stops, often at its first step in the second functional, once it is predicted to gain under 4 meV more in the first or 8 meV in the second, and that gain is counted. One that runs out of steps may have up to 50 meV left. The size correction (after Kumagai and Oba) uses a static permittivity of 47 to 50 by axis. Of two sites it is on the one that is lowest at a charge of +1, by 0.04 eV in PBEsol. Its other charges were started only there, and on another site its levels may differ.", "Only the nearest neighbours are listed, so longer bonds may be left out.", "The remaining notes are on the crystal's structure and ground state.", "The gap in r²SCAN is typically 20 to 30% too narrow, by our tests."], "caution": "Some of these results are doubtful; see the notes after them.", "structure": {"cell": {"a": 6.717, "b": 11.636, "c": 6.706, "beta": 109.49}, "sites": [["Ba", "2a", 0, 0, 0], ["Ba", "4g", 0, 0.3355, 0], ["Ba", "4h", 0, 0.1672, 0.5], ["Sr", "2d", 0, 0.5, 0.5], ["O", "4i", 0.2611, 0, 0.7452], ["O", "8j", 0.2415, 0.3398, 0.7439]], "relaxed_in": "r²SCAN", "starting_structure": "a calculated one from the Alexandria database"}, "values": {"host_band_gap_eV": 3.48, "stable_charges": [1, 0], "transition_levels": [{"charges": "+1/0", "above_valence_band_eV": 3.48, "below_conduction_band_eV": 0.0, "kind": "shallow donor"}]}, "ground_state": {"method": "r²SCAN", "program": "our DFT code", "energy_above_hull_meV_per_atom": 13, "magnetic_order": "none"}, "notes_on_the_results": {"notes": ["VASP then ran HSE06 on two of the defect's structures and on the perfect cell, with the atoms held. Those are the states that were stable in r²SCAN or might become so, and the hybrid hasn't tested any other charge. The valence-band top is the perfect cell's highest level, moved by r²SCAN's step from its k-point to the true top, and the gap of 3.5 eV is HSE06's by our DFT code.", "As the Fermi level rises through the gap, the defect's charge goes from +1 to 0. (+1/0) is shallow: no deeper state of its electron was found, and a hydrogen-like model with a calculated band mass of 0.48 free-electron masses binds it by under 0.01 eV. No negative state was found to be stable in the gap.", "Counting from the valence-band top, the study from r²SCAN's energies, in the same gap, has (+1/0) shallow, under 0.01 eV from the conduction-band bottom by a hydrogen-like model.", "At a charge of +1, it has 1 Sr at 2.71 Å and 5 Ba at 2.83 to 2.98 Å, where O had 1 Sr at 2.65 Å and 5 Ba at 2.73 to 2.85 Å.", "In HSE06 some of the charge is in a band at a charge of 0, so that state is left out.", "At a charge of −1 the extra electrons spread widely from each of the search's usual starting structures that settled in PBEsol, whose conduction band lies too low. So four distorted starting structures were relaxed again at a k-point where that band lies 0.42 eV higher. None gave a settled structure with those electrons localised in the gap. A DX centre isn't ruled out.", "These further numbers aren't settled. A state at a charge of 0 isn't counted, since some of the charge is in a band. If it is counted, then by HSE06's own states, at +1 and 0, (+1/0) lies 0.21 eV inside the conduction band. The energy of so spread an electron depends on the cell. At its one k-point, the perfect crystal's lowest empty level lies 0.42 eV above the conduction-band bottom, and the electron gains up to 0.13 eV by exchange with itself.", "A shallow level's depth isn't the hybrid's own, since the model takes its mass and permittivity from the study in r²SCAN. HSE06 often makes so wide a gap too narrow, by a few tenths of an eV or, in the widest, by over 2 eV, so levels may lie further from one edge or both than is given, and one just inside the true gap may be missed."]}, "run_times": {"this_property": ["Our DFT code, r²SCAN single point (12 atoms, 36 k-points): 8 s on 4 vCPUs (Intel Xeon 6975P-C).", "Our DFT code, HSE06 single point with band energies (12 atoms, 36 k-points, bands at 1 k-point): 40 s on 16 vCPUs (AMD EPYC).", "Our DFT code, r²SCAN single point with band energies (12 atoms, 100 k-points, bands at 4 k-points): 15 s on 4 vCPUs (Intel Xeon Platinum 8124M).", "Our DFT code, r²SCAN DFPT Γ-point phonons, permittivity and Born charges with their ground state (12 atoms, 4×4×4 k-mesh, further k-points of its own for the field's response): 95 s on 4 vCPUs (Intel Xeon 6975P-C).", "pydefect, finite-size charge corrections, 11 runs: 2 to 3 s each on 4 vCPUs (AMD EPYC), summing to 25 s.", "Its runs, timed or not, include those on the perfect crystal, and the semilocal search for the defect's structures."]}}